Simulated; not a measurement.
{"formula": "Co3InSnS2", "space_group": "R-3m", "property": "point defect", "of": {"defect": "Cl on S's site"}, "method": {"name": "HSE06 supercell at one k-point, with the atoms held where r²SCAN left them after a search in PBEsol, and corrected for its size", "program": "VASP 6.6.1, with our DFT code for the band gap and the permittivities, and pydefect 0.10.1 for the correction", "known_error": "Twenty donors' levels were 0.13 eV from measured ones on average, but the eight deeper than 0.1 eV were 0.3 off and the worst 1.2."}, "notes": ["Charges from +1 to −1 were calculated, in a supercell of 56 atoms whose images lie 10.5 Å apart. There, at one mean-value k-point, away from Γ, VASP relaxed nine defect structures with PBEsol, and then, with r²SCAN, the best at each charge that the defect held. A relaxation stops, often at its first step in the second functional, once it is predicted to gain under 4 meV more in the first or 8 meV in the second, and that gain is counted. One that runs out of steps may have up to 50 meV left. The size correction (after Kumagai and Oba) uses a static permittivity of 51 to 52 by axis.", "HSE06 may make the gap of a non-magnetic compound of Co far too wide, as it does pyrite's by over 1 eV, so levels may lie nearer one edge or both than is given.", "The remaining notes are on the crystal's structure and ground state.", "r²SCAN puts the magnetic metals Cr, Fe and Co too low in energy beside many of their compounds, so this crystal's energy above the hull may be too high."], "caution": "Some of these results are doubtful; see the notes after them.", "structure": {"cell": {"a": 5.252, "c": 13.528}, "sites": [["Co", "9d", 0.5, 0, 0.5], ["In", "3a", 0, 0, 0], ["Sn", "3b", 0, 0, 0.5], ["S", "6c", 0, 0, 0.279]], "relaxed_in": "r²SCAN", "starting_structure": "a calculated one from the Materials Project"}, "values": {"host_band_gap_eV": 0.72, "stable_charges": null, "transition_levels": null}, "ground_state": {"method": "r²SCAN", "program": "our DFT code", "energy_above_hull_meV_per_atom": 34, "magnetic_order": "none"}, "notes_on_the_results": {"notes": ["VASP then ran HSE06 on two of the defect's structures and on the perfect cell, with the atoms held. Those are the states that were stable in r²SCAN or might become so, and the hybrid hasn't tested any other charge. The valence-band top is the perfect cell's highest level, moved by r²SCAN's step from its k-point to the true top, and the gap of 0.7 eV is HSE06's by our DFT code. These values leave out spin–orbit coupling, which hardly changes the ground state's gap.", "The defect seems to be neutral at every Fermi level, with no level found in the gap. No positive state was found to be stable in the gap. No negative state was found to be stable in the gap.", "Counting from the valence-band top, the study from r²SCAN's energies, in the same gap, has (+1/0) shallow, about 0.01 eV from the conduction-band bottom by a hydrogen-like model.", "At a charge of 0, with one unpaired electron, it has 3 Co at 2.20 Å, where S had 3 Co at 2.15 Å.", "At a charge of 0, HSE06 leaves a force of 1.3 eV/Å, net of any in the perfect cell, on an atom, so that state might gain up to some tenths of an eV by relaxing. At a charge of 0 a carrier has a wide orbital, which in so small a cell gains up to 0.15 eV too much by exchange with itself, so it may be bound that much less.", "At a charge of 0 the host's own atoms have taken moments in the hybrid, which the runs without spin lack. That can make it far too stable, so these levels and energies can't be trusted. At a charge of −1 the extra electrons spread widely from each of the search's usual starting structures that settled in PBEsol, whose conduction band lies too low. A DX centre isn't ruled out.", "In our runs such a defect very seldom keeps an odd electron at every Fermi level, so another stable charge and its level may well have been missed. Only the nearest neighbours are listed, so longer bonds may be left out.", "The remaining notes are on the crystal's structure and ground state.", "In r²SCAN, a gap as narrow as this crystal's is often half the real one, or less."]}, "run_times": {"this_property": ["Our DFT code, r²SCAN single point (7 atoms, 108 k-points): 7 s on 4 vCPUs (AMD EPYC).", "Our DFT code, HSE06 single point with band energies, 2 runs (7 atoms, 5×5×5 k-mesh): 35 s (bands at 3 k-points) and 49 s (bands at 5 k-points) on 16 vCPUs (AMD EPYC).", "Our DFT code, HSE06 single point (7 atoms, 5×5×5 k-mesh): 21 s on 16 vCPUs (AMD EPYC).", "Our DFT code, r²SCAN single point with band energies (7 atoms, 6×6×6 k-mesh, bands at 4 k-points): 7 s on 4 vCPUs (AMD EPYC).", "Our DFT code, r²SCAN DFPT Γ-point phonons, permittivity and Born charges with their ground state (7 atoms, 7×7×7 k-mesh, further k-points of its own for the field's response): 45 s on 16 vCPUs (AMD EPYC).", "pydefect, finite-size charge corrections, 9 runs: 2 to 3 s each on 4 vCPUs, summing to 19 s.", "Its runs, timed or not, include those on the perfect crystal, and the semilocal search for the defect's structures."]}}